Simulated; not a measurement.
{"material": "amorphous SiO₂/largely crystalline HfO₂ with an oxide layer of 50% La and 50% Sr", "family": "dipole layers between amorphous silica and largely crystalline hafnia", "design": {"dopant": "La", "codopant": "Sr", "share": 50}, "added_cations_1e14_per_cm2": {"La": 3.63, "Sr": 3.63}, "method": "Learned potentials made this structure. NEP89 quenched the two films, and PET-MAD relaxed them, and then, with every mass set to 25 u, melted the middle of the stack at 5000 K, held it at 3200 K for 4.5 ps, cooled it to 1400 K in 9 ps and then to 100 K, and relaxed it. r²SCAN at 500 eV (PAW, Γ point, dipole correction) then relaxed it for up to 12 steps, towards 0.12 eV/Å. Atoms tagged 0 stayed where the potentials put them, and those tagged 2 moved as one body. The undoped stacks' and crystalline oxides' values were calculated beforehand in the DFT code, with the same PAW files. A threshold shift is the vacuum step of a blank, which is the same stack with a layer of HfO₂, less this stack's.", "check_against_measurements": "This method missed its check: for six elements, differences between mean shifts were 0.32 V off, where 0.25 was allowed and predicting no change gives 0.44. That supports a large change's direction, and not its size. The other quantities are unchecked. Measured with Sr alone, in other stacks: the most negative of five caps of unknown dose (Kirsch et al., Applied Physics Letters, 2008), whose shifts were 0.25 to 0.6 V in size (Sivasubramani et al., VLSI Symposium 2007).", "limits": "There is no silicon channel, gate metal or fixed charge, and the layer was put at the interface by hand. The potentials have no explicit long-range electrostatics. PET-MAD's energies favour large dipoles more than r²SCAN's do, so it probably exaggerates differences between layers. The slab's free faces can set its gap. The melt's height is fixed by an assumed volume for each oxide, which the added thickness mostly repeats.", "note": "This is one small glass. Its step scatters from glass to glass by 0.6 to 1.2 V, depending on the layer, so only the mean of many is a prediction. A state's shares are as the DFT code divides it among the atoms, and another division would give other shares.", "zero_of_the_shifts": "The blank only adds HfO₂ to HfO₂, which should shift nothing, yet its vacuum step lies 0.26 ± 0.05 V from that of the stack with no layer, for an unknown cause. So the zero of these shifts is unsure by about that much, and those from the blank were mostly more negative than the measured ones.", "threshold_shift_of_all_cells_V": {"mean": -0.976, "standard_error": 0.083, "cells": 127, "mean_from_the_stack_with_no_layer": -0.716}, "r2SCAN": {"vacuum_step_hafnia_less_silica_eV": -0.616, "slab_gap_eV": 3.704, "highest_filled_state_shares": {"O": 0.94, "Si": 0.0, "Hf": 0.03, "La": 0.02, "Sr": 0.01}, "lowest_empty_state_shares": {"O": 0.09, "Si": 0.01, "Hf": 0.0, "La": 0.9, "Sr": 0.0}, "threshold_shift_V": -0.335, "largest_force_left_eV_per_angstrom": 0.12, "dopants": {"La": {"effective_coordination_number": 4.17, "oxygen_bond_angstrom": 2.364, "share_of_its_oxygens_on_Si": 0.59, "share_of_its_oxygens_on_Hf": 0.35}, "Sr": {"effective_coordination_number": 5.85, "oxygen_bond_angstrom": 2.577, "share_of_its_oxygens_on_Si": 0.43, "share_of_its_oxygens_on_Hf": 0.57}}, "Si_O_Si_bridges": 43, "oxygens_on_one_Si": 10, "O_O_bonds": 0}, "structure_from_the_learned_potentials": {"cell_angstrom": [10.5, 10.5, 29.0], "elements": "O O O O Si O O Si O O O Si O O Si O O Si O O O O O O O O O O Si O Si O Si O O Si O Si O O O O Si O Si O O Si O O Si Si Si O O Si O O O O O Si Si O Si Si O Si Si Si O O O O O O O O O O Hf Hf Hf Hf Hf O Hf O O Hf Hf O O O O O O O O Hf O O O Hf Hf O Hf O O Hf Hf O Hf O O Hf O O O O O O Hf O O Hf Hf Hf O O Hf Hf Hf O Hf O O O O O O O O O O La La La O La O O O O O Sr Sr Sr O O O Sr", "tags": "010000101011000010001100101101100111011101101010101010001111111000110110212121212221211122121222221122121221111222212111122112112111222211111221111111111111111111", "positions_angstrom": [[1.927, 1.31, 7.496], [8.916, 8.028, 12.342], [3.949, 4.829, 5.724], [0.362, 1.265, 5.375], [1.901, 1.433, 5.863], [4.692, 8.739, 5.24], [8.875, 5.799, 11.127], [2.369, 4.428, 5.854], [1.234, 4.18, 11.501], [0.579, 6.617, 7.298], [3.68, 5.493, 10.638], [7.944, 4.518, 11.481], [9.398, 4.539, 7.075], [5.057, 4.369, 7.925], [8.849, 8.543, 5.92], [2.846, 0.21, 5.348], [3.943, 0.582, 13.139], [0.757, 1.27, 8.612], [10.086, 7.746, 5.199], [2.122, 8.178, 5.719], [1.429, 1.524, 12.969], [0.678, 6.903, 12.073], [7.41, 8.107, 5.287], [7.438, 3.297, 8.301], [5.054, 2.537, 9.414], [5.612, 6.641, 6.534], [4.764, 7.89, 9.456], [5.38, 7.059, 12.063], [5.364, 5.053, 6.494], [2.664, 5.643, 13.004], [2.806, 4.635, 11.707], [6.166, 9.104, 7.358], [8.04, 3.655, 6.824], [3.245, 1.188, 10.782], [0.068, 4.846, 9.373], [9.621, 9.049, 8.948], [9.86, 1.13, 7.807], [2.875, 1.602, 12.341], [3.46, 3.245, 12.31], [0.703, 2.294, 9.822], [2.357, 2.89, 5.301], [8.545, 9.805, 9.928], [9.777, 7.108, 11.283], [6.804, 4.389, 6.013], [0.1, 3.656, 10.449], [1.598, 4.3, 7.31], [5.806, 1.498, 11.567], [5.981, 8.136, 6.051], [6.636, 10.213, 13.094], [1.528, 5.65, 5.1], [4.803, 1.248, 10.293], [9.491, 1.085, 6.22], [6.065, 3.72, 9.05], [8.904, 10.156, 5.768], [3.611, 9.394, 7.546], [0.962, 7.053, 5.781], [7.501, 4.481, 12.998], [2.368, 7.999, 14.063], [10.071, 7.751, 9.849], [0.511, 10.075, 9.058], [6.678, 4.402, 10.42], [9.191, 7.907, 14.079], [4.338, 7.125, 10.862], [8.875, 8.168, 7.494], [4.966, 9.235, 8.437], [0.256, 5.11, 7.813], [2.983, 7.873, 11.441], [2.157, 7.244, 12.687], [3.306, 9.262, 5.947], [5.574, 0.935, 13.098], [5.216, 10.458, 9.446], [8.444, 2.309, 6.0], [2.586, 6.652, 23.838], [2.717, 0.294, 20.201], [2.582, 1.403, 23.841], [7.044, 6.077, 17.78], [6.084, 9.092, 23.897], [5.993, 2.947, 19.727], [4.331, 1.442, 21.887], [3.163, 1.48, 15.857], [9.585, 5.281, 22.367], [4.334, 2.696, 23.471], [0.835, 7.944, 23.469], [9.442, 2.755, 17.44], [7.833, 7.945, 23.468], [8.029, 3.892, 18.584], [0.478, 7.76, 19.768], [4.864, 8.208, 18.899], [7.833, 1.445, 21.886], [0.834, 2.694, 23.469], [0.732, 0.965, 19.595], [2.585, 9.093, 23.9], [4.94, 6.36, 15.206], [0.836, 4.166, 22.081], [0.83, 1.444, 21.885], [2.584, 3.844, 23.898], [9.583, 6.649, 23.839], [7.831, 6.695, 21.884], [2.221, 4.149, 15.583], [5.107, 1.494, 16.263], [6.082, 6.652, 23.839], [9.584, 3.84, 23.892], [9.463, 0.289, 20.306], [2.586, 0.031, 22.372], [7.844, 1.954, 19.85], [6.084, 1.403, 23.841], [6.084, 5.281, 22.368], [2.621, 5.201, 20.323], [4.188, 5.513, 18.062], [7.966, 6.088, 19.544], [4.417, 1.632, 19.712], [7.834, 9.418, 22.081], [6.084, 0.032, 22.371], [9.585, 9.089, 23.892], [6.085, 3.843, 23.895], [5.864, 4.292, 18.115], [4.332, 6.693, 21.882], [6.138, 3.488, 16.33], [6.178, 0.473, 20.21], [2.134, 2.66, 19.313], [9.95, 6.511, 14.507], [4.334, 4.166, 22.081], [4.334, 7.943, 23.469], [4.242, 2.81, 17.882], [2.761, 8.697, 16.806], [7.834, 2.696, 23.469], [2.273, 2.779, 17.155], [4.159, 6.57, 19.792], [4.334, 9.416, 22.082], [2.591, 7.893, 20.001], [0.897, 4.445, 19.541], [3.161, 9.312, 18.634], [9.586, 0.031, 22.369], [0.838, 9.417, 22.082], [2.584, 5.281, 22.368], [7.834, 4.168, 22.08], [4.481, 0.361, 18.17], [0.942, 6.343, 18.571], [6.044, 5.623, 20.203], [8.917, 7.804, 19.347], [9.696, 5.326, 20.301], [9.584, 1.399, 23.841], [0.833, 6.692, 21.884], [0.942, 9.496, 18.855], [8.081, 1.267, 17.991], [0.421, 4.289, 14.218], [8.688, 10.387, 12.056], [5.488, 8.344, 14.285], [9.369, 3.474, 15.578], [2.914, 6.46, 16.28], [5.768, 10.172, 15.933], [9.966, 2.67, 19.592], [7.705, 7.778, 14.7], [9.86, 9.382, 14.168], [5.729, 2.005, 14.264], [7.753, 5.459, 15.557], [6.865, 9.458, 18.226], [1.595, 10.153, 15.098], [0.656, 1.426, 17.419], [9.172, 3.334, 11.18], [0.61, 4.02, 17.608], [5.204, 4.387, 13.828]]}, "structure_after_r2SCAN": {"cell_angstrom": [10.5, 10.5, 29.0], "elements": "O O O O Si O O Si O O O Si O O Si O O Si O O O O O O O O O O Si O Si O Si O O Si O Si O O O O Si O Si O O Si O O Si Si Si O O Si O O O O O Si Si O Si Si O Si Si Si O O O O O O O O O O Hf Hf Hf Hf Hf O Hf O O Hf Hf O O O O O O O O Hf O O O Hf Hf O Hf O O Hf Hf O Hf O O Hf O O O O O O Hf O O Hf Hf Hf O O Hf Hf Hf O Hf O O O O O O O O O O La La La O La O O O O O Sr Sr Sr O O O Sr", "tags": "010000101011000010001100101101100111011101101010101010001111111000110110212121212221211122121222221122121221111222212111122112112111222211111221111111111111111111", "positions_angstrom": [[1.927, 1.31, 7.496], [8.938, 8.173, 12.237], [3.949, 4.829, 5.724], [0.362, 1.265, 5.375], [1.901, 1.433, 5.863], [4.692, 8.739, 5.24], [8.696, 5.93, 10.974], [2.369, 4.428, 5.854], [1.189, 4.171, 11.483], [0.579, 6.617, 7.298], [3.632, 5.46, 10.506], [7.848, 4.617, 11.419], [9.398, 4.539, 7.075], [5.057, 4.369, 7.925], [8.849, 8.543, 5.92], [2.846, 0.21, 5.348], [4.008, 0.63, 12.994], [0.757, 1.27, 8.612], [10.086, 7.746, 5.199], [2.122, 8.178, 5.719], [1.426, 1.411, 12.789], [0.571, 6.803, 11.995], [7.41, 8.107, 5.287], [7.438, 3.297, 8.301], [5.069, 2.422, 9.178], [5.612, 6.641, 6.534], [4.75, 7.837, 9.34], [5.23, 7.109, 11.971], [5.364, 5.053, 6.494], [2.648, 5.72, 12.845], [2.768, 4.638, 11.606], [6.166, 9.104, 7.358], [8.04, 3.655, 6.824], [3.222, 1.231, 10.649], [0.057, 4.88, 9.371], [9.632, 9.088, 8.914], [9.86, 1.13, 7.807], [2.881, 1.609, 12.221], [3.413, 3.258, 12.223], [0.616, 2.309, 9.806], [2.357, 2.89, 5.301], [8.566, 9.879, 9.839], [9.693, 7.163, 11.199], [6.804, 4.389, 6.013], [0.046, 3.684, 10.438], [1.598, 4.3, 7.31], [5.776, 1.663, 11.424], [5.981, 8.136, 6.051], [6.705, 10.421, 12.945], [1.528, 5.65, 5.1], [4.789, 1.255, 10.197], [9.491, 1.085, 6.22], [6.042, 3.677, 9.014], [8.904, 10.156, 5.768], [3.611, 9.394, 7.546], [0.962, 7.053, 5.781], [7.423, 4.656, 12.933], [2.238, 8.115, 13.826], [10.095, 7.786, 9.787], [0.549, 10.088, 9.04], [6.574, 4.375, 10.395], [9.131, 8.154, 13.963], [4.248, 7.108, 10.726], [8.875, 8.168, 7.494], [4.966, 9.235, 8.437], [0.256, 5.11, 7.813], [2.836, 7.846, 11.183], [2.072, 7.286, 12.491], [3.306, 9.262, 5.947], [5.612, 1.107, 12.954], [5.218, 10.384, 9.509], [8.444, 2.309, 6.0], [2.604, 7.008, 23.53], [2.734, 0.622, 19.893], [2.6, 1.759, 23.533], [7.01, 6.391, 17.499], [6.102, 9.448, 23.589], [6.007, 3.268, 19.445], [4.349, 1.798, 21.579], [3.177, 1.714, 15.615], [9.603, 5.637, 22.058], [4.352, 3.051, 23.163], [0.853, 8.3, 23.16], [9.438, 3.037, 17.147], [7.851, 8.301, 23.16], [8.043, 4.227, 18.279], [0.494, 8.046, 19.45], [4.872, 8.509, 18.578], [7.851, 1.801, 21.578], [0.852, 3.05, 23.161], [0.735, 1.269, 19.295], [2.603, 9.449, 23.592], [4.872, 6.627, 15.038], [0.854, 4.522, 21.772], [0.848, 1.8, 21.577], [2.603, 4.2, 23.59], [9.601, 7.005, 23.531], [7.849, 7.05, 21.576], [2.298, 4.404, 15.32], [5.126, 1.746, 16.042], [6.1, 7.007, 23.53], [9.602, 4.196, 23.584], [9.464, 0.617, 19.992], [2.605, 0.387, 22.064], [7.851, 2.272, 19.553], [6.102, 1.758, 23.533], [6.102, 5.637, 22.06], [2.606, 5.539, 20.019], [4.162, 5.782, 17.815], [7.981, 6.385, 19.229], [4.448, 1.938, 19.429], [7.852, 9.774, 21.773], [6.102, 0.387, 22.063], [9.603, 9.445, 23.584], [6.103, 4.199, 23.587], [5.847, 4.603, 17.85], [4.35, 7.048, 21.574], [6.117, 3.785, 16.071], [6.206, 0.794, 19.911], [2.116, 2.976, 19.005], [9.907, 6.801, 14.459], [4.352, 4.522, 21.773], [4.352, 8.299, 23.16], [4.242, 3.092, 17.618], [2.778, 8.996, 16.532], [7.853, 3.051, 23.161], [2.288, 3.043, 16.861], [4.173, 6.893, 19.5], [4.352, 9.772, 21.774], [2.602, 8.209, 19.702], [0.912, 4.75, 19.218], [3.185, 9.625, 18.352], [9.604, 0.387, 22.061], [0.856, 9.773, 21.774], [2.603, 5.636, 22.06], [7.852, 4.523, 21.772], [4.512, 0.651, 17.899], [1.0, 6.671, 18.207], [6.054, 5.947, 19.902], [8.938, 8.097, 18.999], [9.751, 5.691, 19.978], [9.602, 1.755, 23.533], [0.851, 7.048, 21.576], [0.952, 9.801, 18.554], [8.058, 1.582, 17.687], [0.392, 4.665, 14.086], [8.779, 10.601, 11.952], [5.408, 8.579, 14.113], [9.321, 3.687, 15.278], [2.832, 6.745, 16.099], [5.781, 10.431, 15.695], [9.968, 2.988, 19.278], [7.634, 8.021, 14.537], [9.783, 9.634, 14.033], [5.706, 2.227, 14.068], [7.699, 5.688, 15.31], [6.926, 9.713, 17.926], [1.53, 10.369, 14.904], [0.643, 1.715, 17.121], [9.105, 3.447, 11.162], [0.605, 4.329, 17.266], [5.074, 4.607, 13.736]]}, "run_times": ["melt and quench of 2 cells with the learned potential PET-MAD, 64 runs (162 atoms): 2,197 to 5,242 s each on 4 vCPUs (AMD EPYC, Intel Xeon).", "r²SCAN relaxation, 128 runs (162 atoms): 117 to 1,333 s each on 16 vCPUs (AMD EPYC, Intel Xeon).", "HSE06 single point, 4 runs (162 atoms): 443 to 691 s each on 16 vCPUs (AMD EPYC)."]}